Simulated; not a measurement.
{"series": "infrared bands: on α-cristobalite SiO₂(101) with 4.9 single silanols per nm²: first GeCl₄ binds at O–H and loses Cl as HCl; then H₂O replaces the grafted group's Cl with OH, releasing HCl (three times); and in this step HfL₄ binds at the grafted group's O–H and loses L as HL", "what_changes": "the ligand L", "about": "These values are gathered from the members' own records, and the series may have further members that aren't given here. A pair of members is compared in the methods that have both. The methods disagree on it if two put it in opposite orders, each by more than any stated margin, and it's otherwise too close to tell if one is within that margin. Signs are counted likewise. A percentage is null where the mean size is within the margin. Agreement between methods doesn't show that they're right.", "quantities": [{"quantity": "the harmonic wavenumber of the highest heavy-atom stretch of OH on A and M, after the step, in cm⁻¹", "methods_and_checks": ["Plane-wave PAW DFT on slabs in VASP 6.6.1, with each method's force constants at its own minimum, for the atoms around the named group alone. In the quantity's name, M stands for an added group's central atom, A for one of the face's own atoms other than C, N, O or a chalcogen, and Hal for a halogen. A mean is over r²SCAN+rVV10's modes of that motion, by our code's assignment, whatever their phase or intensity, so neither it nor a highest mode need be where a member's band peaks. The other methods' modes are matched to those. Anharmonicity, which these values lack, lowers a stretch of H by about 4%, or more if it's hydrogen-bonded. Against 27 measured bands of groups on oxides and nitrides, mostly as powders or films, r²SCAN+rVV10's wavenumbers (with anharmonicity for stretches of H, and otherwise harmonic) are a median 1.5% off, or 27 cm⁻¹, with 11 too high. 25 are within 6%, and the worst is 9% off. Of 24 differences of 20 cm⁻¹ or more between like bands, 19 have the right sign, and their median error is 60%. 2 more measured bands couldn't be matched with a calculated one. 1 hadn't finished, and couldn't turn the verdict. That missed our marks, which were a median of 2.5%, nine in ten within 6%, four signs in five, and differences to 50%."], "members": [{"member": "Cl", "note": "Here it's the highest heavy-atom stretch of OH on Hf and Si.", "r²SCAN+rVV10": 795.0, "rev-vdW-DF2": 764.0, "PBEsol": 781.0}, {"member": "NMe₂", "note": "Here it's the highest heavy-atom stretch of OH on Hf and Si.", "r²SCAN+rVV10": 880.0, "rev-vdW-DF2": 849.0, "PBEsol": 850.0}], "agreement": {"margin": 10.0, "all methods": {"on_each_member's_sign": {"agree": 2, "disagree": 0}, "on_each_pair's_order": {"agree": 1, "disagree": 0}}, "rev-vdW-DF2 against r²SCAN+rVV10": {"on_each_member's_sign": {"agree": 2, "disagree": 0}, "on_each_pair's_order": {"agree": 1, "disagree": 0}, "mean_difference": -31.0, "mean_absolute_difference_as_percent_of_the_mean_size": 3.7, "mean_absolute_difference_in_changes_between_members_as_percent_of_their_mean_size": 0.0}, "PBEsol against r²SCAN+rVV10": {"on_each_member's_sign": {"agree": 2, "disagree": 0}, "on_each_pair's_order": {"agree": 1, "disagree": 0}, "mean_difference": -22.0, "mean_absolute_difference_as_percent_of_the_mean_size": 2.6, "mean_absolute_difference_in_changes_between_members_as_percent_of_their_mean_size": 18.8}}}]}